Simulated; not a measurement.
{"material": "amorphous SiO₂/largely crystalline HfO₂ with an oxide layer of 75% Pb and 25% Cs", "family": "dipole layers between amorphous silica and largely crystalline hafnia", "design": {"dopant": "Cs", "codopant": "Pb", "share": 75}, "added_cations_1e14_per_cm2": {"Cs": 1.81, "Pb": 5.44}, "method": "Learned potentials made this structure. NEP89 quenched the two films, and PET-MAD relaxed them, and then, with every mass set to 25 u, melted the middle of the stack at 5000 K, held it at 3200 K for 4.5 ps, cooled it to 1400 K in 9 ps and then to 100 K, and relaxed it. r²SCAN at 500 eV (PAW, Γ point, dipole correction) then relaxed it for up to 12 steps, towards 0.12 eV/Å. Atoms tagged 0 stayed where the potentials put them, and those tagged 2 moved as one body. The undoped stacks' and crystalline oxides' values were calculated beforehand in the DFT code, with the same PAW files. A threshold shift is the vacuum step of a blank, which is the same stack with a layer of HfO₂, less this stack's.", "check_against_measurements": "This method missed its check: for six elements, differences between mean shifts were 0.32 V off, where 0.25 was allowed and predicting no change gives 0.44. That supports a large change's direction, and not its size. The other quantities are unchecked. No measured shift was compared for Cs. No measured shift was compared for Pb.", "limits": "There is no silicon channel, gate metal or fixed charge, and the layer was put at the interface by hand. The potentials have no explicit long-range electrostatics. PET-MAD's energies favour large dipoles more than r²SCAN's do, so it probably exaggerates differences between layers. The slab's free faces can set its gap. The melt's height is fixed by an assumed volume for each oxide, which the added thickness mostly repeats.", "note": "This is one small glass. Its step scatters from glass to glass by 0.6 to 1.2 V, depending on the layer, so only the mean of many is a prediction. A state's shares are as the DFT code divides it among the atoms, and another division would give other shares.", "zero_of_the_shifts": "The blank only adds HfO₂ to HfO₂, which should shift nothing, yet its vacuum step lies 0.26 ± 0.05 V from that of the stack with no layer, for an unknown cause. So the zero of these shifts is unsure by about that much, and those from the blank were mostly more negative than the measured ones.", "threshold_shift_of_all_cells_V": {"mean": -1.32, "standard_error": 0.08, "cells": 127, "mean_from_the_stack_with_no_layer": -1.052}, "r2SCAN": {"vacuum_step_hafnia_less_silica_eV": -0.041, "slab_gap_eV": 3.345, "highest_filled_state_shares": {"O": 0.95, "Si": 0.0, "Hf": 0.05, "Pb": 0.0, "Cs": 0.0}, "lowest_empty_state_shares": {"O": 0.33, "Si": 0.02, "Hf": 0.03, "Pb": 0.59, "Cs": 0.04}, "threshold_shift_V": -1.484, "largest_force_left_eV_per_angstrom": 0.281, "dopants": {"Cs": {"effective_coordination_number": 5.02, "oxygen_bond_angstrom": 3.095, "share_of_its_oxygens_on_Si": 0.7, "share_of_its_oxygens_on_Hf": 0.3}, "Pb": {"effective_coordination_number": 3.2, "oxygen_bond_angstrom": 2.282, "share_of_its_oxygens_on_Si": 0.33, "share_of_its_oxygens_on_Hf": 0.83}}, "Si_O_Si_bridges": 44, "oxygens_on_one_Si": 8, "O_O_bonds": 0}, "structure_from_the_learned_potentials": {"cell_angstrom": [10.5, 10.5, 30.0], "elements": "O Si Si O O O Si O O O O Si O Si Si O Si Si O O O Si Si O O O O O O O O O Si O O O Si Si O O O Si O O O O Si O Si O Si O O O O Si O O Si Si O O Si Si O O Si O Si O O O Hf O O Hf O O Hf O O O Hf Hf Hf O O Hf O O Hf O O Hf O O O Hf O O O O O O Hf Hf O O O O O O O O O O O Hf Hf O O O O O O Hf Hf O O Hf O O Hf Hf Hf O O O O Hf O Hf Hf Hf Pb O O Pb Pb O Cs O Pb O O Pb Cs Pb O", "tags": "110111100111101011111011101101111001010000000011000001100111110010010000122122112221122122111222111111122111211212221221112122122211222221111221111111111111111", "positions_angstrom": [[1.389, 2.416, 9.603], [1.598, 7.963, 9.441], [0.545, 3.571, 8.895], [0.97, 2.066, 12.168], [0.027, 4.608, 10.023], [6.901, 2.642, 12.184], [6.708, 1.542, 13.377], [4.433, 6.752, 5.308], [5.133, 9.379, 5.804], [9.457, 10.186, 11.007], [4.886, 5.54, 9.552], [9.994, 6.025, 10.642], [4.104, 3.979, 14.58], [8.955, 9.348, 6.945], [3.928, 0.018, 13.768], [5.259, 4.156, 5.364], [9.153, 10.026, 12.646], [5.927, 1.792, 16.26], [0.133, 10.407, 13.351], [5.79, 1.557, 10.141], [9.787, 5.906, 12.197], [8.358, 6.497, 8.198], [3.36, 9.939, 11.041], [2.686, 1.118, 13.914], [3.036, 3.601, 11.404], [4.256, 7.725, 7.746], [8.641, 6.418, 9.782], [8.7, 8.618, 13.124], [6.817, 6.023, 8.122], [6.513, 2.31, 14.783], [8.069, 0.665, 13.211], [1.55, 4.468, 14.089], [5.802, 0.071, 9.507], [9.848, 2.943, 7.921], [9.446, 10.3, 8.159], [3.469, 9.474, 12.602], [4.066, 5.213, 5.742], [2.152, 2.347, 11.048], [5.896, 3.523, 7.774], [5.955, 1.586, 5.849], [10.474, 4.151, 5.631], [6.244, 3.152, 6.228], [1.408, 8.662, 7.982], [2.59, 8.597, 5.741], [10.284, 9.016, 6.019], [8.441, 7.936, 7.518], [7.042, 2.492, 10.571], [8.356, 1.742, 9.94], [6.064, 0.06, 6.462], [7.864, 3.404, 6.042], [1.165, 8.214, 6.449], [2.559, 4.74, 5.294], [1.379, 4.453, 7.798], [7.271, 9.886, 9.626], [3.055, 0.997, 10.966], [1.242, 4.994, 6.246], [0.971, 6.608, 6.277], [2.579, 6.67, 9.391], [1.034, 1.226, 13.552], [8.728, 0.16, 9.641], [4.774, 9.615, 10.308], [6.964, 4.019, 10.031], [9.262, 3.897, 6.706], [3.867, 6.323, 8.535], [2.183, 9.099, 10.393], [5.434, 0.229, 7.962], [4.122, 8.143, 6.147], [0.344, 7.348, 10.198], [6.134, 4.733, 8.836], [9.126, 5.378, 7.348], [7.634, 10.082, 6.305], [3.843, 5.244, 7.341], [4.231, 2.251, 19.48], [5.602, 7.678, 22.889], [5.601, 10.401, 22.695], [3.084, 10.363, 17.193], [9.101, 7.677, 22.887], [7.353, 5.191, 24.65], [10.461, 4.156, 17.629], [3.803, 1.195, 21.078], [9.104, 10.401, 22.696], [0.351, 2.75, 24.7], [9.102, 3.898, 24.277], [7.619, 2.098, 19.101], [5.902, 10.082, 20.662], [3.851, 5.192, 24.65], [9.1, 2.427, 22.887], [2.538, 3.14, 15.307], [3.851, 8.0, 24.702], [7.351, 2.75, 24.706], [9.152, 10.159, 20.618], [8.603, 3.303, 20.25], [5.344, 6.355, 18.883], [9.103, 9.147, 24.279], [0.352, 8.0, 24.702], [0.352, 10.442, 24.653], [6.641, 2.822, 17.304], [1.997, 5.258, 20.516], [4.093, 9.135, 20.54], [7.42, 1.053, 21.055], [7.333, 5.98, 20.993], [8.98, 5.517, 18.49], [0.326, 9.052, 20.348], [0.35, 5.192, 24.65], [2.102, 3.897, 24.277], [9.137, 5.13, 20.501], [9.575, 4.993, 15.935], [2.66, 1.132, 18.783], [7.351, 10.44, 24.652], [3.832, 6.419, 21.04], [5.72, 0.859, 19.109], [9.103, 5.151, 22.693], [3.546, 3.985, 20.185], [2.102, 10.4, 22.695], [5.602, 5.152, 22.694], [5.602, 2.427, 22.89], [5.976, 3.399, 19.759], [5.602, 3.898, 24.277], [7.351, 6.563, 23.177], [1.803, 3.805, 16.971], [0.558, 4.245, 19.589], [0.282, 6.299, 21.092], [2.102, 2.426, 22.888], [0.416, 0.975, 21.034], [3.852, 2.751, 24.703], [3.851, 1.311, 23.178], [5.51, 5.204, 20.486], [7.352, 7.999, 24.704], [2.101, 5.151, 22.694], [2.102, 9.147, 24.278], [6.573, 0.313, 16.414], [9.325, 2.591, 17.624], [0.351, 6.562, 23.176], [5.602, 9.148, 24.279], [0.35, 1.312, 23.177], [2.101, 7.678, 22.886], [3.852, 10.441, 24.654], [7.487, 8.973, 20.519], [2.275, 9.161, 18.733], [2.041, 10.404, 20.466], [2.176, 6.533, 18.951], [7.351, 1.312, 23.179], [3.851, 6.563, 23.176], [3.852, 7.672, 19.191], [9.845, 4.132, 13.757], [4.038, 9.765, 15.178], [4.467, 8.812, 17.582], [3.34, 5.148, 12.891], [9.658, 0.63, 16.518], [4.258, 1.742, 16.507], [0.624, 7.599, 14.366], [1.355, 10.256, 16.408], [5.973, 8.81, 16.004], [8.785, 0.385, 18.818], [5.345, 0.629, 13.236], [0.42, 7.899, 18.488], [6.674, 7.196, 11.864], [7.454, 5.132, 16.844], [0.589, 2.085, 14.837]]}, "structure_after_r2SCAN": {"cell_angstrom": [10.5, 10.5, 30.0], "elements": "O Si Si O O O Si O O O O Si O Si Si O Si Si O O O Si Si O O O O O O O O O Si O O O Si Si O O O Si O O O O Si O Si O Si O O O O Si O O Si Si O O Si Si O O Si O Si O O O Hf O O Hf O O Hf O O O Hf Hf Hf O O Hf O O Hf O O Hf O O O Hf O O O O O O Hf Hf O O O O O O O O O O O Hf Hf O O O O O O Hf Hf O O Hf O O Hf Hf Hf O O O O Hf O Hf Hf Hf Pb O O Pb Pb O Cs O Pb O O Pb Cs Pb O", "tags": "110111100111101011111011101101111001010000000011000001100111110010010000122122112221122122111222111111122111211212221221112122122211222221111221111111111111111", "positions_angstrom": [[1.381, 2.349, 9.495], [1.614, 7.956, 9.444], [0.545, 3.571, 8.895], [1.259, 2.108, 12.069], [0.068, 4.6, 10.047], [7.123, 2.711, 12.157], [7.014, 1.592, 13.334], [4.433, 6.752, 5.308], [5.133, 9.379, 5.804], [9.631, 10.211, 10.951], [4.894, 5.555, 9.553], [10.004, 6.022, 10.642], [4.361, 4.068, 13.978], [8.955, 9.348, 6.945], [4.285, 0.103, 13.668], [5.259, 4.156, 5.364], [9.43, 10.09, 12.609], [6.746, 1.67, 16.332], [0.46, 10.432, 13.235], [5.888, 1.557, 10.148], [9.745, 5.92, 12.188], [8.358, 6.497, 8.198], [3.484, 9.891, 10.999], [3.032, 1.187, 13.765], [3.231, 3.574, 10.987], [4.256, 7.725, 7.746], [8.663, 6.408, 9.769], [8.966, 8.695, 13.113], [6.817, 6.023, 8.122], [6.818, 2.285, 14.774], [8.402, 0.769, 13.136], [1.704, 4.686, 13.636], [5.878, 0.076, 9.499], [9.848, 2.943, 7.921], [9.446, 10.3, 8.159], [3.706, 9.524, 12.574], [4.066, 5.213, 5.742], [2.313, 2.308, 10.833], [5.896, 3.523, 7.774], [5.955, 1.586, 5.849], [10.474, 4.151, 5.631], [6.244, 3.152, 6.228], [1.408, 8.662, 7.982], [2.59, 8.597, 5.741], [10.284, 9.016, 6.019], [8.441, 7.936, 7.518], [7.136, 2.512, 10.554], [8.445, 1.762, 9.921], [6.064, 0.06, 6.462], [7.864, 3.404, 6.042], [1.165, 8.214, 6.449], [2.559, 4.74, 5.294], [1.379, 4.453, 7.798], [7.351, 9.91, 9.645], [3.174, 0.935, 10.768], [1.242, 4.994, 6.246], [0.971, 6.608, 6.277], [2.558, 6.637, 9.36], [1.369, 1.245, 13.432], [8.806, 0.179, 9.644], [4.88, 9.551, 10.25], [7.004, 4.031, 10.0], [9.262, 3.897, 6.706], [3.867, 6.323, 8.535], [2.285, 9.008, 10.442], [5.434, 0.229, 7.962], [4.122, 8.143, 6.147], [0.357, 7.348, 10.203], [6.134, 4.733, 8.836], [9.126, 5.378, 7.348], [7.634, 10.082, 6.305], [3.843, 5.244, 7.341], [5.186, 2.1, 19.243], [6.572, 7.574, 22.786], [6.57, 10.297, 22.592], [3.827, 10.314, 17.174], [10.071, 7.573, 22.784], [8.323, 5.087, 24.547], [11.122, 4.169, 17.45], [4.816, 1.049, 20.934], [10.074, 10.296, 22.592], [1.32, 2.646, 24.597], [10.071, 3.794, 24.174], [8.592, 2.033, 19.076], [6.848, 10.005, 20.573], [4.82, 5.088, 24.547], [10.069, 2.322, 22.784], [2.727, 3.461, 14.776], [4.82, 7.896, 24.599], [8.321, 2.646, 24.602], [10.084, 10.037, 20.542], [9.592, 3.224, 20.232], [6.329, 6.221, 18.75], [10.072, 9.043, 24.176], [1.322, 7.895, 24.598], [1.322, 10.338, 24.549], [7.644, 2.707, 17.217], [2.967, 5.124, 20.364], [5.132, 8.967, 20.374], [8.406, 0.967, 20.969], [8.27, 5.892, 20.9], [9.649, 5.388, 18.396], [1.265, 8.953, 20.322], [1.32, 5.088, 24.547], [3.072, 3.793, 24.173], [10.081, 5.057, 20.409], [10.086, 4.943, 15.79], [3.462, 1.044, 18.781], [8.321, 10.336, 24.549], [4.784, 6.274, 20.914], [6.759, 0.758, 19.013], [10.073, 5.047, 22.589], [4.453, 3.824, 19.974], [3.072, 10.296, 22.592], [6.572, 5.048, 22.591], [6.572, 2.322, 22.786], [6.916, 3.304, 19.647], [6.572, 3.794, 24.174], [8.321, 6.458, 23.073], [2.405, 4.102, 16.54], [1.429, 4.317, 19.32], [1.258, 6.201, 20.972], [3.072, 2.322, 22.784], [1.36, 0.9, 20.945], [4.821, 2.646, 24.6], [4.821, 1.207, 23.075], [6.465, 5.085, 20.409], [8.322, 7.895, 24.601], [3.07, 5.047, 22.59], [3.071, 9.043, 24.174], [7.42, 0.205, 16.198], [10.233, 2.476, 17.576], [1.32, 6.458, 23.073], [6.572, 9.044, 24.176], [1.32, 1.207, 23.074], [3.071, 7.574, 22.782], [4.821, 10.337, 24.55], [8.431, 8.877, 20.447], [3.175, 9.046, 18.678], [2.957, 10.338, 20.408], [3.185, 6.426, 18.835], [8.32, 1.208, 23.075], [4.821, 6.458, 23.073], [4.836, 7.565, 19.021], [9.974, 4.115, 13.686], [4.594, 9.955, 15.093], [5.269, 8.704, 17.35], [3.54, 5.244, 12.313], [10.382, 0.486, 16.527], [5.214, 1.621, 16.98], [0.885, 7.573, 14.318], [2.089, 10.297, 16.405], [6.609, 8.809, 15.638], [9.724, 0.282, 18.745], [5.681, 0.671, 13.046], [1.356, 7.718, 18.524], [6.866, 7.291, 11.944], [7.99, 5.111, 16.905], [0.952, 2.173, 14.67]]}, "run_times": ["melt and quench of 2 cells with the learned potential PET-MAD, 64 runs (159 atoms): 3,173 to 6,071 s each on 4 vCPUs (AMD EPYC).", "r²SCAN relaxation, 127 runs (159 atoms): 117 to 1,198 s each on 16 vCPUs (AMD EPYC, Intel Xeon).", "HSE06 single point, 4 runs (159 atoms): 474 to 796 s each on 16 vCPUs (AMD EPYC, Intel Xeon)."]}